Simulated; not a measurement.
{"formula": "AlSiO3", "space_group": "P-31m", "property": "point defect", "of": {"defect": "C on O's site"}, "method": {"name": "HSE06 supercell at one k-point, with the atoms held where r²SCAN left them after a search in PBEsol, and corrected for its size", "program": "VASP 6.6.1, with our DFT code for the band gap and the permittivities, and pydefect 0.10.1 for the correction"}, "notes": ["Charges from +2 to −2 were calculated, in a supercell of 80 atoms whose images lie 9.9 Å apart. There, at one mean-value k-point, away from Γ, VASP relaxed 16 defect structures with PBEsol, and then, with r²SCAN, the best at each charge that the defect held. A relaxation stops, often at its first step in the second functional, once it is predicted to gain under 4 meV more in the first or 8 meV in the second, and that gain is counted. One that runs out of steps may have up to 50 meV left. The size correction (after Kumagai and Oba) uses a static permittivity of 6.7 to 6.8 by axis.", "Only the nearest neighbours are listed, so longer bonds may be left out.", "The remaining notes are on the crystal's structure and ground state.", "The gap in r²SCAN is typically 20 to 30% too narrow, by our tests."], "caution": "Some of these results are doubtful; see the notes after them.", "values": {"host_band_gap_eV": 6.81, "stable_charges": [2, 1, 0, -1, -2], "transition_levels": [{"charges": "+2/+1", "above_valence_band_eV": 0.79, "below_conduction_band_eV": 6.02}, {"charges": "+1/0", "above_valence_band_eV": 1.62, "below_conduction_band_eV": 5.19}, {"charges": "0/-1", "above_valence_band_eV": 2.5, "below_conduction_band_eV": 4.32}, {"charges": "-1/-2", "above_valence_band_eV": 4.85, "below_conduction_band_eV": 1.96}]}, "structure": {"cell": {"a": 4.712, "c": 5.587}, "sites": [["Al", "2c", "1/3", "2/3", 0], ["Si", "2e", 0, 0, 0.292], ["O", "6k", 0.33, 0, 0.1871]], "relaxed_in": "r²SCAN", "starting_structure": "a calculated one from the Alexandria database"}, "ground_state": {"method": "r²SCAN", "program": "our DFT code", "energy_above_hull_meV_per_atom": 82, "magnetic_order": "none"}, "notes_on_the_results": {"notes": ["VASP then ran HSE06 on five of the defect's structures and on the perfect cell, with the atoms held. Those are the states that were stable in r²SCAN or might become so, and the hybrid hasn't tested any other charge. The valence-band top is the perfect cell's highest level, moved by r²SCAN's step from its k-point to the true top, and the gap of 6.8 eV is HSE06's by our DFT code.", "As the Fermi level rises through the gap, the defect's charge goes from +2 to +1, then 0, then −1, then −2. (+2/+1) lies 0.79 eV above the valence-band top and 6.02 eV below the conduction-band bottom. (+1/0) lies 1.62 eV above the valence-band top and 5.19 eV below the conduction-band bottom. (0/−1) lies 2.50 eV above the valence-band top and 4.32 eV below the conduction-band bottom. (−1/−2) lies 4.85 eV above the valence-band top and 1.96 eV below the conduction-band bottom.", "Counting from the valence-band top, the study from r²SCAN's energies, in the same gap, has (+2/+1) at 0.56 eV; (+1/0) at 1.63 eV; (0/−1) at 2.44 eV; (−1/−2) at 4.91 eV.", "At a charge of −2, it has 1 Si at 1.70 Å and 2 Al at 1.89 Å, where O had 1 Si at 1.66 Å and 2 Al at 1.89 Å, and lies 0.3 Å off the site. At a charge of −1, with one unpaired electron and 76% of the atoms' spin on one C, it has 1 Si at 1.73 Å and 2 Al at 1.91 Å, where O had 1 Si at 1.66 Å and 2 Al at 1.89 Å. At a charge of 0, it has 1 Si at 1.78 Å, 2 Al at 1.89 to 1.97 Å and 1 O at 2.10 Å, where O had 1 Si at 1.66 Å and 2 Al at 1.89 Å. At a charge of +1, with one unpaired electron and 68% of the atoms' spin on one C, it has 1 O at 1.62 Å, 1 Si at 1.83 Å and 2 Al at 1.95 to 2.08 Å, where O had 1 Si at 1.66 Å and 2 Al at 1.89 Å, and lies 0.5 Å off the site. At a charge of +2, it has 2 O at 1.54 Å and 2 Al at 2.09 Å, where O had 1 Si at 1.66 Å and 2 Al at 1.89 Å (of which 1 Si is now 1.89 Å away), and lies 0.9 Å off the site.", "In the study in r²SCAN, the last hole at a charge of +2 is bound hardly more deeply, if at all, than one that traps itself in the perfect crystal, which gains 0.67 eV with its self-interaction avoided. So it may belong or pass to the host, and that charge may not be stable. HSE06 often makes so wide a gap too narrow, by a few tenths of an eV or, in the widest, by over 2 eV, so levels may lie further from one edge or both than is given, and one just inside the true gap may be missed."], "on_the_method": {"known_error": "Only two deep acceptors' levels were checked, which were 0.06 and 0.13 eV deeper than measured."}}, "run_times": {"this_property": ["Our DFT code, r²SCAN single point (10 atoms, 100 k-points): 5 s on 4 vCPUs (AMD EPYC).", "Our DFT code, HSE06 single point with band energies (10 atoms, 4×4×4 k-mesh, bands at 5 k-points): 12 s on 16 vCPUs (AMD EPYC).", "Our DFT code, r²SCAN single point with band energies (10 atoms, 6×6×6 k-mesh, bands at 4 k-points): 6 s on 4 vCPUs (AMD EPYC).", "Our DFT code, r²SCAN DFPT Γ-point phonons, permittivity and Born charges with their ground state (10 atoms, 100 k-points, further k-points of its own for the field's response): 13 s on 16 vCPUs (AMD EPYC).", "pydefect, finite-size charge corrections, 20 runs: 2 to 4 s each on 4 vCPUs, summing to 59 s.", "Its runs, timed or not, include those on the perfect crystal, and the semilocal search for the defect's structures."]}}